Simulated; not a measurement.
{"formula": "HoNi4As2", "space_group": "P4_2/mnm", "property": "relaxed structure and formation energy", "method": {"name": "r²SCAN", "program": "our DFT code", "known_error": "On compounds of trivalent lanthanides with 4f in the core in our tests, it missed measured volumes by 1.5% and five formation enthalpies by 0.1 eV per atom on average. Its competing phases and elements may have used one too. Put on one zero, their energies agreed within 0.13 meV per atom in nine of ten, but about one magnetic run in fifty ended in another state."}, "notes": ["A learned potential took the relaxation's first steps, and DFT finished it. No distortion of lower symmetry was looked for, except any that an order of spins or orbitals brings, so the crystal may be unstable against one.", "The hull is built from a list of measured and predicted phases of these elements, in the same method. Most of those were relaxed by a learned potential and then loosely by DFT, which in a few left the potential's cell as it was.", "The states at the Fermi level are averaged over about 0.1 eV.", "Our list of phases has no other structure of this formula, so none was compared.", "Ho is calculated as trivalent, with its 4f electrons held in the core, so their moment and levels are left out. Its PAW file is pslibrary's, regenerated with an added f projector that was set by agreement with VASP.", "Holding 4f in the core leaves false steps in formation energy from one lanthanide to the next. The energy above the hull mostly cancels these steps. A frozen 4f shell overstates the lanthanides' contraction."], "structure": {"cell": {"a": 7.184, "c": 3.728}, "sites": [["Ho", "2a", 0, 0, 0], ["Ni", "8i", 0.1541, 0.5878, 0], ["As", "4f", 0.2818, 0.2818, 0]], "relaxed_in": "r²SCAN", "before_relaxation": {"source": "a calculated one from the Materials Project", "space_group": "P4_2/mnm", "cell": {"a": 7.176, "c": 3.739}, "sites": [["Ho", "2a", 0, 0, 0], ["Ni", "8i", 0.1532, 0.5889, 0], ["As", "4f", 0.2821, 0.2821, 0]]}}, "values": {"formation_energy_eV_per_atom": -0.659, "energy_above_hull_meV_per_atom": 2, "band_gap_eV": 0.0, "states_at_fermi_level_per_eV_per_atom": 0.7, "unenhanced_sommerfeld_coefficient_mJ_per_K2_per_mol_of_atoms": 1.65, "density_g_per_cm3": 9.49, "volume_Å3_per_atom": 13.74, "magnetic_order_without_4f_moments": "none", "dimensions_of_bonding": 3, "is_polar": false, "nearest_neighbours_Å": {"Ni–As": 2.37, "Ho–As": 2.86}, "neighbours": {"Ho": "6 As (2 at 2.86 and 4 at 2.90 Å), 12 Ni (4 at 3.16 and 8 at 3.17 Å) and 2 Ho at 3.73 Å [HoAs₆ octahedron, angles 80 to 100°]", "Ni": "3 As (2 at 2.37 and 1 at 2.38 Å), 6 Ni (1 at 2.55, 4 at 2.59 and 1 at 2.62 Å) and 3 Ho (1 at 3.16 and 2 at 3.17 Å)", "As": "6 Ni (4 at 2.37 and 2 at 2.38 Å) and 3 Ho (1 at 2.86 and 2 at 2.90 Å)"}, "lowest_mixture_of_other_formulas": [{"formula": "Ho6Ni20As13", "space_group": "P-6", "share_of_atoms": 0.796, "formation_energy_eV_per_atom": -0.738, "structure_is_by_analogy": true}, {"formula": "Ni", "share_of_atoms": 0.163}, {"formula": "HoAs", "space_group": "Fm-3m", "share_of_atoms": 0.041, "formation_energy_eV_per_atom": -1.811, "structure_is_from": "the Materials Project"}], "energy_above_that_mixture_meV_per_atom": 2}, "notes_on_the_results": {"notes": ["Through its 6 As, Ho shares edges with 2 Ho and 12 Ni, and corners with 8 Ho (Ho–As–Ho 140°) and 12 Ni. Through its 3 As, Ni shares edges with 3 Ho and 1 Ni, and corners with 3 Ho and 13 Ni (Ni–As–Ni 66 to 148°).", "The formation energy is relative to hcp Ho (taken without spin, though weak 5d moments would lower that metal by about 20 meV per atom in r²SCAN with 4f frozen), ferromagnetic fcc Ni and black As (not its usual form).", "The relaxed crystal is itself among the listed phases, one from the Materials Project, and the Materials Project or the COD lists a sample in its space group.", "No lower state came from starting with parallel or opposed spins."]}, "run_times": {"relaxation_and_ground_state": ["The learned potential PET-OMat, first guess at the structure, which DFT may not use (14 atoms): 12 s on 4 vCPUs (AMD EPYC).", "Our DFT code, r²SCAN single point, 12 runs (14 atoms): from 13 s (160 k-points, light settings) to 54 s (160 k-points, spin-polarised, light settings) on 4 vCPUs (AMD EPYC), summing to 5.5 min.", "Our DFT code, r²SCAN single point (28 atoms, 96 k-points, spin-polarised, light settings): 26 s on 16 vCPUs (AMD EPYC).", "Our DFT code, r²SCAN relaxation (14 atoms, 192 k-points, 5 steps): 12 s on 16 vCPUs (AMD EPYC).", "Our DFT code, r²SCAN single point with band energies (14 atoms, 224 k-points, bands at 138 k-points): 17 s on 16 vCPUs (AMD EPYC).", "Together these used 38 vCPU-minutes."]}}